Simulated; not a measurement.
{"formula": "RbHg2UCl6", "space_group": "P-3m1", "property": "magnetic ground state among collinear orders", "method": {"name": "r²SCAN+rVV10", "program": "dft", "known_error": "On compounds of Ce, Yb and the actinides in our tests, it told rightly whether a magnet has a net moment or is an antiferromagnet in 29 of 41, and gave moments to 30 of 43 that have no magnetic order. Its competing phases and elements may have used any of our builds. Put on one zero, their energies agreed within 0.13 meV per atom in nine of ten, but about one magnetic run in fifty ended in another state."}, "notes": ["The moments are spins alone, and a site's is that within a sphere whose radius is about 0.4 of its atom's shortest bond.", "The values with spin–orbit coupling rest on a further run, with no atom moved and the spins started along c. All the others leave it out. A small change in an actinide's spin doesn't show that the coupling matters little.", "A partly filled 5f shell has several states in r²SCAN, and a calculation can end in one that is up to 0.1 eV per atom above the lowest, with another gap and another ranking of the magnetic orders. In our tests against measurement, r²SCAN bound uranium's fluorides and chlorides too strongly, by 0.06 to 0.24 eV per atom, and most at its highest valences.", "The moments on uranium are the spins alone, without the orbital moment, which opposes the spin and is usually as large or larger. The real moments on uranium, and their order, may be quite different, or they may vanish.", "r²SCAN puts the filled 5f levels of uranium too high and the empty ones too low, so the real gap may be much wider than r²SCAN's, as it was by 1.5 to 2 eV in our tests of three dioxides.", "With spin–orbit coupling a gap in r²SCAN+rVV10 is usually too narrow, so it needn't be nearer the real one than the gap without.", "The nearest spins form triangles, whose three spins can't all be opposed. So a non-collinear order, which this search leaves out, may be lower."], "caution": "Some of these results are doubtful; see the notes after them.", "structure": {"cell": {"a": 6.963, "c": 8.207}, "sites": [["Rb", "1a", 0, 0, 0], ["Hg", "2d", "1/3", "2/3", 0.0934], ["U", "1b", 0, 0, 0.5], ["Cl", "6i", 0.1681, 0.8319, 0.6838]], "relaxed_in": "r²SCAN+rVV10", "starting_structure": "a calculated one from the Alexandria database"}, "values": {"magnetic_order": "antiferromagnetic", "kind_of_order_is_decided_in_this_method": false, "net_moment_μB_per_formula_unit": 0.0, "site_moments_μB": {"U": [1.09, -1.09], "Cl": [0.04, -0.04]}, "with_spin_orbit": {"sizes_of_spin_moments_μB": {"U": 1.0}}, "without_it_on_the_same_k_points": {"sizes_of_spin_moments_μB": {"U": 1.09}}, "list_of_orders": [{"order": "the ground state's order (spins opposed in 2/3 of the U–U pairs at 6.96 Å and none at 8.21 Å)", "energy_meV_per_magnetic_atom": -0.4}, {"order": "spins opposed in 2/3 of the U–U pairs at 6.96 Å and all at 8.21 Å", "energy_meV_per_magnetic_atom": -0.4}, {"order": "spins opposed in none of the U–U pairs at 6.96 Å and all at 8.21 Å", "energy_meV_per_magnetic_atom": -0.1}, {"order": "parallel spins", "energy_meV_per_magnetic_atom": 0}]}, "ground_state": {"method": "r²SCAN+rVV10", "program": "dft", "energy_above_hull_meV_per_atom": 144}, "notes_on_the_results": {"notes": ["By their coarse meshes of k-points, the list's energies can be several meV off.", "The lowest orders that were compared lie within 1 meV per magnetic atom of each other, so in this method the crystal would order only below about 10 K, if at all, unless other pairs of spins couple more strongly.", "The crystal's strongest bonds, judged by their lengths, formed chains before its relaxation, and now form a three-dimensional network.", "The magnetic order is undecided, since the lowest states are too close to rank with confidence. One of them has a net moment of 1.0 μB per formula unit, and the values are for another. Spins are opposed in 2/3 of the U–U pairs at 6.96 Å and in none at 8.21 Å. The spins form alternating (100) layers, 6.0 Å apart. With its spins parallel, the net moment is 1.00 μB per formula unit, which counts the spin outside the spheres too.", "This is the lowest state found from nine collinear starts. The list's distances and energies, per U, are from rougher runs with fewer k-points, on the structure relaxed from parallel spins. With the full k-points, and relaxed only where that promised a gain, this state lies 0.4 meV per U below parallel spins. Relaxing this order promised next to no gain, so its structure is the one to which the parallel start relaxed. The gap depends on the order: in r²SCAN+rVV10 and on the same k-points, another state, with a net moment of 1.0 μB per formula unit, has a gap that is 0.06 eV narrower. The list leaves out the state without moments, which lies at +664."]}}